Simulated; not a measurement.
{"formula": "LaPdP", "space_group": "P6_3/mmc", "property": "band gap", "method": {"name": "HSE06, without phonons or spin–orbit coupling", "program": "dft", "known_error": "In our tests HSE06 closed several narrow gaps, of up to 0.3 eV, and an optical one of 0.75 eV. A zero can also be false where the real crystal has a lower symmetry."}, "structure": {"cell": {"a": 4.28, "c": 7.992}, "sites": [["La", "2a", 0, 0, 0], ["Pd", "2c", "1/3", "2/3", 0.25], ["P", "2d", "1/3", "2/3", 0.75]], "relaxed_in": "r²SCAN", "starting_structure": "a calculated one from the Materials Project"}, "values": {"band_gap_eV": 0.0}, "ground_state": {"method": "r²SCAN", "program": "dft", "energy_above_hull_meV_per_atom": 0, "band_gap_eV": 0.0, "magnetic_order": "none"}, "notes_on_the_results": {"notes": ["The valence and conduction bands overlap, by at least 0.64 eV."]}, "run_times": {"this_property": ["HSE06 single point with band energies (6 atoms, 196 k-points, bands at 1 k-point): 66 s on 16 vCPUs (Intel Xeon)."]}}